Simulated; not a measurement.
{"formula": "Na3Sn2ClF6", "space_group": "R-3c", "property": "formation and cohesive energy", "units": {"formation energy": "eV per atom", "cohesive energy": "eV per atom"}, "notes": ["These energies are for 0 K, without zero-point motion, and without spin–orbit coupling unless their method names it.", "The starting structure is a calculated one from the Materials Cloud three-dimensional crystals database, as copied in the data set Massive Atomic Diversity, with 24 atoms in the primitive cell.", "A method without structure_from relaxed the crystal itself. Its time sums all of its runs on this crystal, with any search of magnetic orders. A method with structure_from starts from that ground state, whose runs its time leaves out, and so does one with relaxed_again_from, which then relaxes the crystal by its own method. Runs on elements and free atoms, which many crystals share, are mostly left out too. Machines differ, so like runs' times can differ severalfold. K-points are counted before symmetry."], "calculated": {"the local density approximation": [{"method": "LDA", "program": "our DFT code", "notes": ["Its PAW files were made for PBE, and in tests two programs' LDA formation energies typically differed by 0.01 eV per atom, and by 0.02 in oxides."], "values": {"formation energy": -2.533}, "vCPU_hours": 0.13, "longest_run": "Our DFT code, LDA relaxation (24 atoms, 32 k-points, 6 steps): 13 s on 4 vCPUs (AMD EPYC)"}], "GGAs": [{"method": "BLYP", "program": "our DFT code", "values": {"formation energy": -2.477}, "vCPU_hours": 0.18, "longest_run": "Our DFT code, BLYP relaxation (24 atoms, 32 k-points, 8 steps): 18 s on 4 vCPUs (AMD EPYC)"}, {"method": "PBE", "program": "VASP 6.6.1", "values": {"formation energy": -2.378}}, {"method": "PBE", "program": "our DFT code", "values": {"formation energy": -2.377}, "vCPU_hours": 0.17, "longest_run": "Our DFT code, PBE relaxation (24 atoms, 32 k-points, 8 steps): 18 s on 4 vCPUs (AMD EPYC)"}, {"method": "PBEsol", "program": "our DFT code", "values": {"formation energy": -2.365}, "vCPU_hours": 0.15, "longest_run": "Our DFT code, PBEsol relaxation (24 atoms, 32 k-points, 6 steps): 14 s on 4 vCPUs (AMD EPYC)"}, {"method": "PBEsol", "program": "VASP 6.6.1", "values": {"formation energy": -2.365}}, {"method": "revPBE", "program": "our DFT code", "values": {"formation energy": -2.304}, "vCPU_hours": 0.18, "longest_run": "Our DFT code, revPBE relaxation (24 atoms, 32 k-points, 8 steps): 18 s on 4 vCPUs (AMD EPYC)"}, {"method": "RPBE", "program": "our DFT code", "values": {"formation energy": -2.319}, "vCPU_hours": 0.15, "longest_run": "Our DFT code, RPBE relaxation (24 atoms, 32 k-points, 8 steps): 19 s on 4 vCPUs (AMD EPYC)"}], "GGAs with dispersion forces": [{"method": "BEEF-vdW", "program": "VASP 6.6.1", "values": {"formation energy": -2.525}}, {"method": "optB86b-vdW", "program": "VASP 6.6.1", "values": {"formation energy": -2.501}}, {"method": "optB88-vdW", "program": "VASP 6.6.1", "values": {"formation energy": -2.567}}, {"method": "PBE+D3", "program": "our DFT code", "values": {"formation energy": -2.422}, "vCPU_hours": 0.22, "longest_run": "Our DFT code, PBE+D3 relaxation (24 atoms, 32 k-points, 7 steps): 16 s on 4 vCPUs (AMD EPYC)"}, {"method": "rev-vdW-DF2", "program": "VASP 6.6.1", "values": {"formation energy": -2.486}}, {"method": "revPBE+D3", "program": "our DFT code", "values": {"formation energy": -2.383}, "vCPU_hours": 0.11, "longest_run": "Our DFT code, revPBE+D3 relaxation (24 atoms, 32 k-points, 7 steps): 15 s on 4 vCPUs (AMD EPYC)"}, {"method": "rVV10", "program": "VASP 6.6.1", "values": {"formation energy": -2.524}}, {"method": "vdW-DF-cx", "program": "VASP 6.6.1", "values": {"formation energy": -2.434}}, {"method": "vdW-DF2", "program": "VASP 6.6.1", "values": {"formation energy": -2.651}}, {"method": "vdW-DF3-opt2", "program": "VASP 6.6.1", "values": {"formation energy": -2.504}}], "meta-GGAs": [{"method": "LAK", "program": "VASP 6.6.1", "values": {"formation energy": -2.692}}, {"method": "MS2", "program": "VASP 6.6.1", "values": {"formation energy": -2.341}}, {"method": "r²SCAN", "program": "our DFT code", "values": {"formation energy": -2.573, "cohesive energy": 3.93}, "vCPU_hours": 0.26, "longest_run": "Our DFT code, r²SCAN single point with band energies (24 atoms, 32 k-points, bands at 54 k-points): 19 s on 16 vCPUs (AMD EPYC)"}, {"method": "r²SCAN", "program": "VASP 6.6.1", "values": {"formation energy": -2.587, "cohesive energy": 3.92}}, {"method": "r²SCAN", "program": "ABINIT 10.8.3", "notes": ["With this program's PAW files, the formation energies of some oxides, nitrides and fluorides lay 0.04 to 0.07 eV per atom from another program's in tests."], "values": {"formation energy": -2.569}}, {"method": "r²SCAN+D3", "program": "our DFT code", "values": {"formation energy": -2.603}, "vCPU_hours": 0.21, "longest_run": "Our DFT code, r²SCAN+D3 single point (24 atoms, 32 k-points, spin-polarised): 17 s on 4 vCPUs (AMD EPYC)"}, {"method": "r²SCAN+D4", "program": "our DFT code", "values": {"formation energy": -2.595}, "vCPU_hours": 0.22, "longest_run": "Our DFT code, r²SCAN+D4 single point (24 atoms, 32 k-points, spin-polarised): 16 s on 4 vCPUs (AMD EPYC)"}, {"method": "r²SCAN+rVV10", "program": "our DFT code", "values": {"formation energy": -2.607, "cohesive energy": 4.02}, "vCPU_hours": 0.23, "longest_run": "Our DFT code, r²SCAN+rVV10 single point (24 atoms, 32 k-points, spin-polarised): 17 s on 4 vCPUs (AMD EPYC)"}, {"method": "SCAN", "program": "VASP 6.6.1", "values": {"formation energy": -2.578}}, {"method": "r²SCAN+rVV10, corrected for spin–orbit coupling", "program": "our DFT code", "structure_from": "r²SCAN+rVV10", "spin_orbit_shift_from": {"formation energy": "r²SCAN+rVV10+SOC in our DFT code"}, "values": {"formation energy": -2.602}, "vCPU_hours": 0.044, "longest_run": "Our DFT code, r²SCAN+rVV10+SOC single point with band energies (24 atoms, 16 k-points, bands at 8 k-points): 10 s on 16 vCPUs (Intel Xeon)"}, {"method": "r²SCAN, corrected for spin–orbit coupling", "program": "our DFT code", "structure_from": "r²SCAN", "spin_orbit_shift_from": {"formation energy": "r²SCAN+SOC in our DFT code"}, "values": {"formation energy": -2.568}, "vCPU_hours": 0.053, "longest_run": "Our DFT code, r²SCAN+SOC single point with band energies (24 atoms, 16 k-points, bands at 8 k-points): 12 s on 16 vCPUs (Intel Xeon)"}], "hybrid functionals": [{"method": "B3LYP", "program": "our DFT code", "values": {"formation energy": -2.568}, "vCPU_hours": 0.77, "longest_run": "Our DFT code, B3LYP relaxation (24 atoms, 16 k-points, 7 steps): 76 s on 16 vCPUs (AMD EPYC)"}, {"method": "HSE06", "program": "our DFT code", "values": {"formation energy": -2.446}, "vCPU_hours": 0.5, "longest_run": "Our DFT code, HSE06 relaxation (24 atoms, 16 k-points, 6 steps): 38 s on 16 vCPUs (AMD EPYC)"}, {"method": "HSE06", "program": "VASP 6.6.1", "values": {"formation energy": -2.443}}, {"method": "HSE06+D3", "program": "our DFT code", "values": {"formation energy": -2.499}, "vCPU_hours": 0.7, "longest_run": "Our DFT code, HSE06+D3 relaxation (24 atoms, 16 k-points, 5 steps): 73 s on 16 vCPUs (Intel Xeon)"}, {"method": "HSEsol", "program": "our DFT code", "values": {"formation energy": -2.452}, "vCPU_hours": 1.3, "longest_run": "Our DFT code, HSEsol single point with band energies (24 atoms, 16 k-points, bands at 3 k-points): 2.4 min on 16 vCPUs (AMD EPYC)"}, {"method": "PBE0", "program": "our DFT code", "values": {"formation energy": -2.456}, "vCPU_hours": 0.75, "longest_run": "Our DFT code, PBE0 relaxation (24 atoms, 16 k-points, 6 steps): 92 s on 16 vCPUs (AMD EPYC)"}, {"method": "r²SCAN0", "program": "our DFT code", "values": {"formation energy": -2.604}, "vCPU_hours": 0.58, "longest_run": "Our DFT code, r²SCAN0 relaxation (24 atoms, 16 k-points, 5 steps): 56 s on 16 vCPUs (AMD EPYC)"}, {"method": "r²SCANh", "program": "our DFT code", "values": {"formation energy": -2.586}, "vCPU_hours": 0.69, "longest_run": "Our DFT code, r²SCANh relaxation (24 atoms, 16 k-points, 4 steps): 71 s on 16 vCPUs (Intel Xeon)"}, {"method": "HSE06, corrected for spin–orbit coupling", "program": "our DFT code", "structure_from": "HSE06", "spin_orbit_shift_from": {"formation energy": "r²SCAN+SOC in our DFT code"}, "values": {"formation energy": -2.441}, "vCPU_hours": 2.0, "longest_run": "Our DFT code, HSE06+SOC single point with band energies (24 atoms, 16 k-points, bands at 2 k-points): 3.7 min on 32 vCPUs (Intel Xeon)"}]}, "without_a_value": [{"methods": ["AM05 in VASP"], "why": "It ran, and gave no value of this that we count. Its report says: Elemental Cl couldn't be calculated in AM05, so there is no formation energy."}, {"methods": ["revTPSS in VASP"], "why": "Our set-up doesn't run it."}, {"methods": ["r²SCAN-L in VASP"], "why": "Our set-up doesn't run it."}, {"methods": ["OFR2 in VASP"], "why": "Our set-up doesn't run it."}]}